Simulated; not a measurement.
{"formula": "AgRuF7", "space_group": "P2_1/c", "property": "Mössbauer parameters", "of": {"nucleus": "99Ru"}, "method": {"name": "r²SCAN", "program": "dft", "known_error": "In our tests its isomer shifts missed 11 measured ones by 0.06 mm/s on average, of a range of 1.9."}, "notes": ["The parameters are for atoms at rest. Velocities are for the γ ray of 89.4 keV. The coupling is eQVzz, for the excited level's tabulated quadrupole moment Q of +231 mb (Stone, IAEA, INDC(NDS)-0833, 2021).", "The hyperfine field rests on the calculated magnetic order, leaves out its orbital and dipolar parts, which can be as large, and isn't given as a value. In our tests on two oxides, with parallel spins, it was 0.9 and 2.9 times the measured one.", "The isomer shift is against Ru metal, from the density at the nucleus by a straight line that is fitted to the measured shifts of 11 sites. Four of those are complex ions, which we calculated in salts of our own choice. We haven't compared this nucleus's calculated couplings with measured ones.", "The gradients are those of the magnetic state, whose order, uneven filling of the orbitals or slight distortion can give a site a gradient or an asymmetry that the structure's symmetry forbids.", "The gradient at Ru depends on how its open d shell is filled, which spin–orbit coupling, left out here, can change. In our tests on four salts of Fe with nearly degenerate d orbitals, the splittings were mostly 1.6 to 3 times too large.", "The remaining notes are on the crystal's structure and ground state.", "r²SCAN can choose the wrong magnetic order, or give one to a crystal that really has none."], "caution": "The crystal's structure or ground state is in some doubt; see the notes after the results.", "values": {"sites": {"Ru": {"isomer_shift_mm_per_s": 0.06, "quadrupole_coupling_mm_per_s": -0.3, "Vzz_1e21_V_per_m2": -3.82, "asymmetry": 0.24, "Vzz_axis": "towards a neighbouring F", "contact_hyperfine_field_T": null}}}, "structure": {"cell": {"a": 8.479, "b": 5.48, "c": 12.027, "beta": 112.41}, "sites": [["Ag", "4e", 0.1489, 0.1934, 0.2188], ["Ru", "4e", 0.2839, 0.6981, 0.0587], ["F", "4e", 0.023, 0.6088, 0.7369], ["F", "4e", 0.0485, 0.7491, 0.4988], ["F", "4e", 0.2518, 0.0882, 0.4734], ["F", "4e", 0.2684, 0.5238, 0.193], ["F", "4e", 0.3018, 0.6238, 0.4353], ["F", "4e", 0.313, -0.0092, 0.1519], ["F", "4e", 0.4823, 0.1527, 0.3749]], "relaxed_in": "r²SCAN", "starting_structure": "a calculated one from the Open Quantum Materials Database"}, "ground_state": {"method": "r²SCAN", "program": "dft", "energy_above_hull_meV_per_atom": 0, "magnetic_order": "antiferromagnetic"}, "notes_on_the_results": {"notes": ["At Ru the calculation gives a contact hyperfine field of size 57.0 T.", "By Löwdin's projections, Ru's d orbitals hold 5.57 electrons, and dxy + dx²−y² − (dxz + dyz)/2 − dz² is −0.02, with z along the axis of Vzz. These counts move charge from anions to cations, so they compare only between sites with like neighbours, and to about 0.03 electron. A positive imbalance makes Vzz more positive, but uneven p orbitals, which aren't counted, often outweigh it.", "The remaining notes are on the crystal's structure and ground state.", "Without a U, the gap in r²SCAN of a compound with moments on an open d shell can be several times too narrow.", "The ground state leaves out spin–orbit coupling, which is strong on Ru, and can change or remove the moments, and with them the order and any gap."]}, "run_times": {"this_property": ["r²SCAN single point with electric field gradients (36 atoms, 90 k-points, spin-polarised): 95 s on 16 vCPUs (AMD EPYC).", "r²SCAN single point (36 atoms, 90 k-points, spin-polarised): 4.7 min on 16 vCPUs (Intel Xeon).", "Together these used 1.7 vCPU-hours."]}}